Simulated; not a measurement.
{"formula": "Mg2SeS", "space_group": "P-4m2", "property": "phonon spectrum", "method": {"name": "harmonic phonons by finite displacements in r²SCAN", "program": "The DFT code for the forces and phonopy 4.13 for the interpolation, with our own scripts for the force constants and sums", "known_error": "In our tests of r²SCAN on insulators without moments, the highest optical frequency at Γ, without any longitudinal shift, was typically 1.3% from the measured one (91 crystals) and the entropy at 298 K 1.2% (62), with nine in ten within about 6 and 4%, but one soft polar mode was 30% too low."}, "notes": ["The force constants are from frozen waves at 10 distinct wavevectors, on a superlattice that is at least 16 Å across.", "The LO–TO splitting is from Born charges and ε∞ found by perturbation theory with r²SCAN.", "The optical frequencies at Γ are without the shift of the longitudinal modes.", "The sums over the modes are given whether or not the crystal survives to each temperature, and leave out anharmonicity and thermal expansion.", "An instability between the calculated wavevectors could be missed, as could a weak one to a uniform strain.", "The Debye temperature is that of a Debye spectrum with the same mean frequency, and can lie far from the usual one, which rests on the sound waves.", "The dispersion's lines are in the reciprocal axes of the conventional cell, and run from Γ up to the wave that doubles the primitive cell. A point with * is interpolated, which is least sure for the lowest branches, and can make a real mode imaginary. At ζ = 0 the longitudinal modes have their shift for that direction.", "The remaining notes are on the crystal's structure and ground state.", "The gap in r²SCAN is typically 20 to 30% too narrow, by our tests."], "structure": {"cell": {"a": 4.106, "c": 5.797}, "sites": [["Mg", "2g", 0, 0.5, 0.2627], ["Se", "1a", 0, 0, 0], ["S", "1c", 0.5, 0.5, 0.5]], "relaxed_in": "r²SCAN", "starting_structure": "a calculated one from the Materials Project"}, "values": {"has_imaginary_modes": false, "highest_frequency_cm-1": 394, "optical_frequencies_at_gamma_cm-1": [108, 108, 220, 278, 278, 311, 322, 322, 332], "highest_longitudinal_frequency_at_gamma_cm-1": 394, "frequencies_at_zone_boundary_cm-1": {"R": [61, 63, 75, 84, 203, 238, 280, 301, 308, 320, 325, 325], "X": [67, 92, 114, 122, 176, 205, 278, 291, 313, 319, 320, 348], "Z": [68, 68, 95, 95, 118, 167, 278, 278, 320, 320, 344, 388], "M": [89, 100, 100, 125, 227, 227, 276, 305, 305, 313, 332, 335], "A": [117, 118, 118, 159, 217, 217, 289, 296, 301, 310, 310, 316]}, "dispersion_cm-1": {"(ζ, 0, 0)": {"ζ = 0": [0, 0, 0, 108, 108, 220, 278, 288, 311, 322, 332, 394], "ζ = 1/8*": [20, 36, 56, 107, 123, 218, 278, 289, 310, 321, 325, 390], "ζ = 1/4*": [40, 69, 100, 103, 151, 212, 279, 289, 311, 314, 320, 378], "ζ = 3/8*": [58, 96, 97, 124, 168, 209, 279, 290, 311, 314, 319, 360], "ζ = 1/2": [67, 92, 114, 122, 176, 205, 278, 291, 313, 319, 320, 348]}, "(ζ, ζ, 0)": {"ζ = 0": [0, 0, 0, 108, 108, 220, 278, 288, 311, 322, 332, 394], "ζ = 1/8*": [41, 42, 72, 119, 126, 215, 279, 289, 308, 319, 322, 389], "ζ = 1/4": [76, 78, 116, 133, 164, 211, 278, 298, 298, 305, 322, 375], "ζ = 3/8*": [91, 96, 112, 129, 206, 220, 276, 295, 304, 317, 321, 353], "ζ = 1/2": [89, 100, 100, 125, 227, 227, 276, 305, 305, 313, 332, 335]}, "(0, 0, ζ)": {"ζ = 0": [0, 0, 0, 108, 108, 223, 278, 278, 322, 322, 332, 391], "ζ = 1/8*": [17, 17, 35, 108, 108, 217, 278, 278, 321, 321, 334, 390], "ζ = 1/4*": [37, 37, 70, 106, 106, 202, 278, 278, 321, 321, 339, 389], "ζ = 3/8*": [57, 57, 100, 100, 101, 181, 278, 278, 320, 320, 343, 389], "ζ = 1/2": [68, 68, 95, 95, 118, 167, 278, 278, 320, 320, 344, 388]}}, "density_of_states": {"bin_width_cm-1": 20, "percent_of_modes": [0, 1, 2, 7, 9, 10, 4, 3, 2, 4, 7, 1, 0, 6, 12, 14, 12, 4, 2, 1]}, "mean_frequency_cm-1": 219, "mean_frequency_by_element_cm-1": {"Mg": 254, "Se": 138, "S": 232}, "debye_temperature_of_the_mean_frequency_K": 421, "widest_gap_cm-1": 38, "branch_groups": [{"branches": 6, "range_cm-1": [0, 238], "kinetic_energy_percent": {"Se": 43, "Mg": 31, "S": 27}}, {"branches": 6, "range_cm-1": [276, 394], "kinetic_energy_percent": {"Mg": 69, "S": 23}}], "zero_point_energy_meV_per_atom": 40.8, "vibrational_free_energy_meV_per_atom": {"50 K": 40, "100 K": 37, "200 K": 22, "298 K": -3, "600 K": -121, "1000 K": -335}, "vibrational_entropy_J_per_K_mol_atoms": {"50 K": 2.8, "100 K": 8.8, "200 K": 20.1, "298 K": 28.6, "600 K": 45.0, "1000 K": 57.5}, "isochoric_heat_capacity_J_per_K_mol_atoms": {"50 K": 5.4, "100 K": 12.3, "200 K": 19.9, "298 K": 22.4, "600 K": 24.3, "1000 K": 24.7}, "isochoric_specific_heat_at_298_K_J_per_g_K": 0.561, "mean_on_site_force_constant_N_per_m": {"Mg": 104, "Se": 118, "S": 119}, "rms_displacement_along_one_axis_at_298_K_Å": {"Mg": 0.117, "Se": 0.111, "S": 0.109}, "rms_displacement_along_one_axis_at_0_K_Å": {"Mg": 0.06, "Se": 0.046, "S": 0.055}, "rms_displacement_by_axis_at_298_K_Å": {"Mg": {"c": 0.118, "perpendicular to c": 0.117}, "Se": {"c": 0.111, "perpendicular to c": 0.11}, "S": {"c": 0.111, "perpendicular to c": 0.109}}}, "ground_state": {"method": "r²SCAN", "program": "dft", "energy_above_hull_meV_per_atom": 26, "magnetic_order": "none"}, "notes_on_the_results": {"notes": ["The zone's boundary is listed only where a wave doubles the cell. The softest mode there has 78% of its kinetic energy on Se and 22% on Mg, and moves the atoms mostly perpendicular to c."]}, "run_times": {"this_property": ["r²SCAN single point, 31 runs: from 7 s (4 atoms, 256 k-points) to 2.3 min (16 atoms, 64 k-points) on 4 vCPUs, summing to 15 min.", "r²SCAN single point, 11 runs (16 atoms, 64 k-points): 7 to 14 s each on 16 vCPUs, summing to 2.0 min.", "r²SCAN DFPT permittivity and Born charges with their ground state (4 atoms, 96 k-points, further k-points of its own for the field's response): 10 s on 4 vCPUs (Intel Xeon 6975P-C).", "phonopy, phonon spectrum and thermal properties from given force constants (4 atoms): 1 s on 4 vCPUs (Intel Xeon).", "phonopy, phonon density of states from given force constants (4 atoms): 2 s on 4 vCPUs (AMD EPYC).", "phonopy, phonon dispersion from given force constants (4 atoms): 2 s on 4 vCPUs (AMD EPYC).", "Together these used 93 vCPU-minutes."]}}